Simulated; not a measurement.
{"formula": "AsPoBr", "space_group": "P3m1", "property": "refractive index and optical absorption", "method": {"name": "r²SCAN with spin–orbit coupling, by independent particles, with the shift that would give HSE06's gap without the coupling, and without excitons, local fields or phonons", "program": "dft"}, "notes": ["Optical spectrum by independent particles, in the DFT code with r²SCAN and spin–orbit coupling, on the structure that r²SCAN+rVV10 relaxed, without excitons, local fields or phonons. Each transition is smeared by 0.1 eV, which limits how well an onset is placed.", "The remaining notes are on the crystal's structure and ground state.", "Nearly all the compounds of Po from which the hull is built are copies of like elements' compounds, so a missing competing phase is likelier than usual.", "Without spin–orbit coupling, the gap in r²SCAN+rVV10 of a compound of Pb, Bi or Po can be far wider than the real one, as it is in PbTe and Bi₂Te₃.", "With spin–orbit coupling a gap in r²SCAN+rVV10 is usually too narrow, so it needn't be nearer the real one than the gap without."], "caution": "Some of these results are doubtful; see the notes after them.", "structure": {"cell": {"a": 4.038, "c": 6.196}, "sites": [["As", "1a", 0, 0, 0], ["Po", "1b", "1/3", "2/3", 0.2618], ["Br", "1c", "2/3", "1/3", 0.6943]], "relaxed_in": "r²SCAN+rVV10", "starting_structure": "a guess, made by putting other elements into another crystal's structure, with its cell estimated from like compounds, by learned potentials and a fit to DFT's volumes"}, "values": {"refractive_index_at_589_nm": null, "onset_of_direct_absorption_at_1_per_μm_eV": null}, "ground_state": {"method": "r²SCAN+rVV10", "program": "dft", "energy_above_hull_meV_per_atom": 4, "magnetic_order": "none"}, "notes_on_the_results": {"notes": ["Since the unshifted direct gap with the coupling is so narrow, none of the figures in these notes is given as a value.", "Every transition is moved up by 0.17 eV, which without the coupling would make the least direct gap 0.50 eV, as in HSE06. The coupling narrows r²SCAN's least direct gap by 0.30 eV, to 0.03 eV, which the shift makes 0.21 eV. It narrows r²SCAN's band gap by 0.30 eV, and the same change turns the 0.50 eV in HSE06 into 0.21 eV.", "Averaged over polarisations, absorption reaches 1 per μm (10⁴ cm⁻¹) at 0.21 eV, which is at the band gap of 0.21 eV, and 10 per μm at 1.08 eV. At 589 nm (2.10 eV) it is 49 per μm.", "The polarisations' onsets lie close together: their spread, from where one reaches 1 per μm to where all do, is 0.01 eV.", "Up to 7 eV, the mean ε₂, smoothed by 0.1 eV, has a peak of 23 at 2.8 eV.", "With the ions held, the mean permittivity is 24.59 in the static limit, for a long-wave index of 4.96 and a birefringence of 0.658. At 589 nm the mean refractive index is 4.55 (4.69 across c and 4.42 along c), with a birefringence of 0.270. That photon's energy lies above the direct gap, so the index there is the real part of a complex one, and can change fast with the wavelength. The mean index doesn't rise from 656 nm to 486, where it is 4.85 and 4.25, so it has no Abbe number.", "Sunlight (AM1.5G) offers 69.0 mA/cm² above the band gap of 0.21 eV, of which a film 500 nm thick on a mirror, with no reflection at its front, absorbs 67.2. With only the radiative loss of a perfect absorber with that gap, the film's efficiency would be 1.6%.", "Without the coupling, by the same functional and shift, absorption would reach 1 per μm at 0.71 eV, which is 0.21 eV above its band gap of 0.50 eV; the spread between polarisations would be 0.22 eV; at 589 nm the absorption would be 36 per μm and the index 5.25; the film's efficiency would be 13.5%.", "Local fields would lower the index and the absorption most for light polarised perpendicular to its layers. The shift exceeds the unshifted direct gap with the coupling, so the strength of the absorption near the edge is uncertain. The coupling could be strong enough here to have inverted the bands, which this crystal's symmetry wouldn't show. If it has, this isn't an ordinary insulator's spectrum. With the coupling the unshifted direct gap is under 0.15 eV. In this sum one k-point at so narrow a gap stands for its whole cell of the mesh, or is missed, so the absorption near the edge and the permittivity can be out several times over."], "on_the_method": {"known_error": "Our tests don't cover a spectrum that fails its checks."}}, "run_times": {"this_property": ["r²SCAN single point, 2 runs (3 atoms): 3 s (144 k-points) and 6 s (450 k-points) on 4 vCPUs (AMD EPYC).", "r²SCAN single point with band energies, 4 runs (3 atoms, 288 k-points): from 6 s (bands at 15 k-points) to 12 s (bands at 192 k-points) on 4 vCPUs (AMD EPYC), summing to 32 s.", "HSE06 single point with band energies (3 atoms, 240 k-points, bands at 4 k-points): 26 s on 16 vCPUs (AMD EPYC).", "r²SCAN+SOC single point with band energies (3 atoms, 240 k-points, with a search for the band edges over many further k-points): 56 s on 4 vCPUs (AMD EPYC).", "r²SCAN+SOC ground state and band symmetries (3 atoms, 144 k-points): 8 s on 16 vCPUs (AMD EPYC).", "r²SCAN+SOC single point with independent-particle optics (3 atoms, 450 k-points, 28,800-point k-mesh for the optics, 34 empty bands): 11 min on 16 vCPUs (AMD EPYC).", "r²SCAN single point with independent-particle optics (3 atoms, 450 k-points, 28,800-point k-mesh for the optics, 17 empty bands): 1.8 min on 16 vCPUs (AMD EPYC).", "r²SCAN single point with independent-particle optics (3 atoms, 450 k-points, 17 empty bands, k·p interpolation between the k-points): 2.6 min on 4 vCPUs (AMD EPYC).", "Together these used 3.9 vCPU-hours."]}}